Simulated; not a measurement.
{"formula": "VO2", "space_group": "C2/m", "property": "core-level binding energy in X-ray photoemission", "of": {"line": "V 2p3/2"}, "method": {"name": "r²SCAN+U (U = 1 eV on V) without the valence electrons' spin–orbit coupling, with a core electron lifted to the Fermi level on one atom in a supercell of 72 atoms, and the valence electrons relaxed (ΔSCF)", "program": "dft", "known_error": "We have set no line with a U against a measurement. Without one, r²SCAN's own energies in crystals with a gap were usually too high, by up to 1.3 eV for a 1s line and 3.8 for others."}, "notes": ["The spins were started in the crystal's ferromagnetic order. The calculated moment on V, if it is real, would split the line into a multiplet. The hole's spin is lined up with it in the cheaper way, and only that one energy is given. Whether the hole leaves its atom in the same spin state isn't checked.", "The sites of V are numbered as the structure lists them, and a value without a site is the mean over its atoms.", "The energies are the calculation's own, with no measured line to set their scale. In the supercell, the DFT code's search for a lower state of the electrons was off. Satellites, vibrations and surfaces are left out.", "The remaining notes are on the crystal's structure and ground state.", "A real form can lie above another if it is made at high pressure or temperature. DFT can also misrank two forms, as r²SCAN puts rutile above anatase, and hcp Co above bcc.", "r²SCAN+U can choose the wrong magnetic order, or give one to a crystal that really has none.", "A U can give moments to a compound with one d electron that really has none, as it does the metal SrVO₃, and VO₂, whose ions really pair."], "caution": "Some of these results are doubtful; see the notes after them.", "structure": {"cell": {"a": 12.042, "b": 3.653, "c": 6.475, "beta": 106.49}, "sites": [["V", "4i", 0.1015, 0, 0.1848], ["V", "4i", 0.1923, 0, 0.7672], ["O", "4i", 0.0604, 0, 0.8724], ["O", "4i", 0.1337, 0, 0.5066], ["O", "4i", 0.2691, 0, 0.1581], ["O", "4i", 0.3623, 0, 0.7895]], "relaxed_in": "r²SCAN+U (U = 1 eV on V)", "starting_structure": "a measured one from the Crystallography Open Database"}, "values": {"binding_energy_from_the_fermi_level_eV": 515.68, "binding_energy_from_the_fermi_level_by_site_eV": {"V1": 515.03, "V2": 516.33}, "counted_from": "the Fermi level"}, "ground_state": {"method": "r²SCAN+U", "program": "dft", "energy_above_hull_meV_per_atom": 8, "magnetic_order": "ferromagnetic"}, "notes_on_the_results": {"notes": ["A magnetic oxide or halide that has no gap here may be a false metal, whose orbitals can rearrange throughout the supercell once the hole lowers the symmetry, and so make the hole too cheap. A cell of 24 atoms gives the same cost within 0.1 eV, which shows no sign of such a rearrangement. It doesn't tell whether the real crystal has a gap.", "The DFT code warns that with the hole at V1 and V2 the electrons may not have ended in the intended state or in the lowest, so that energy is less sure.", "The remaining notes are on the crystal's structure and ground state.", "The crystal lies 8 meV per atom above another structure of this formula, one from our own calculations in space group P2_1/c.", "The crystal comes out as a metal with its U, which suits insulators: a U favours moments, and an order of charges or orbitals that would open a gap can be missed."]}, "run_times": {"this_property": ["r²SCAN+U single point, 2 runs (12 atoms, spin-polarised): 21 s (216 k-points) and 23 s (200 k-points) on 16 vCPUs (AMD EPYC).", "r²SCAN+U ΔSCF core-level binding energy from a ground state and a core-hole run, 4 runs (spin-polarised): from 2.8 min (24 atoms, 100 k-points) to 14 min (72 atoms, 36 k-points) on 16 vCPUs (AMD EPYC), summing to 34 min.", "r²SCAN single point (12 atoms, 216 k-points, spin-polarised): 43 s on 16 vCPUs (AMD EPYC).", "r²SCAN ΔSCF core-level binding energy from a ground state and a core-hole run, 2 runs (72 atoms, 36 k-points, spin-polarised): 11 to 12 min each on 16 vCPUs (AMD EPYC).", "Together these used 16 vCPU-hours."]}}